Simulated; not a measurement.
{"formula": "Mg2HgZn2Se5", "space_group": "I-4m2", "property": "Seebeck coefficient against doping and temperature", "of": {"carriers": "electrons"}, "method": {"name": "Boltzmann equation at a constant relaxation time, on r²SCAN's bands with spin–orbit coupling and without rVV10", "program": "The DFT code and BoltzTraP2 26.3.1", "known_error": "In our only tests with gaps over 1 eV in r²SCAN, on three oxides and TiCoSb, whose gaps reach 2.2 eV, it fell short of all 14 measured coefficients, typically by a third. Our checks add no k-points between the lines that a note describes, so a value can occasionally be off by several times what they show, above all where many bands cross near an edge, as in a supercell."}, "notes": ["Each mass is that of one parabolic band with as many electrons and the same conductivity or Seebeck coefficient.", "The values without an axis are for grains of all orientations side by side.", "While one sign of carrier conducts, the coefficient depends on how the relaxation time changes with energy, and not on its length. The second set of values has scattering in proportion to the density of states, which in doped crystals missed measurements by more, nearly always falling short, and sometimes had the wrong sign.", "The highest power factor is sought among the dopings of 10¹⁷ to 10²¹ per cm³ that give the coefficient the carriers' own sign, and leave the Fermi level within 0.5 eV of the gap.", "Doping only moves the Fermi level in the static crystal's bands, which is crude at 10²¹ per cm³. Phonon drag and polarons are left out, and whether the crystal can be so doped or so heated isn't calculated.", "The remaining notes are on the crystal's structure and ground state.", "The gap in r²SCAN+rVV10 is typically 20 to 30% too narrow, by our tests."], "caution": "Some of these results are doubtful; see the notes after them.", "values": {"net_doping_per_cm3": [1e+18, 1e+19, 1e+20, 1e+21], "seebeck_coefficient_microvolt_per_K": {"300 K": [-259, -98, -25, null], "600 K": [-350, -168, -50, null], "900 K": [-407, -217, -74, null]}, "seebeck_coefficient_with_scattering_by_density_of_states_microvolt_per_K": {"300 K": [-210, -59, 3, null], "600 K": [-293, -113, 0, null], "900 K": [-343, -154, -12, null]}, "seebeck_coefficient_by_axis_microvolt_per_K": {"a": {"300 K": [-259, -98, -29, null], "600 K": [-352, -170, -58, null], "900 K": [-411, -223, -86, null]}, "c": {"300 K": [-258, -96, -15, null], "600 K": [-346, -163, -24, null], "900 K": [-396, -204, -34, null]}}, "conductivity_over_relaxation_time_1e18_per_ohm_m_s": {"300 K": [0.17, 1.5, 9.9, null], "600 K": [0.15, 1.4, 9.5, null], "900 K": [0.13, 1.3, 8.8, null]}, "conductivity_over_relaxation_time_by_axis_1e18_per_ohm_m_s": {"a": {"300 K": [0.18, 1.6, 11, null], "600 K": [0.16, 1.5, 11, null], "900 K": [0.14, 1.4, 10, null]}, "c": {"300 K": [0.15, 1.4, 7.7, null], "600 K": [0.13, 1.2, 7.0, null], "900 K": [0.12, 1.1, 6.1, null]}}, "undoped_seebeck_coefficient_microvolt_per_K": {"900 K": -558}, "undoped_seebeck_coefficient_with_scattering_by_density_of_states_microvolt_per_K": {"900 K": -749}, "undoped_seebeck_coefficient_by_axis_microvolt_per_K": {"a": {"900 K": -480}, "c": {"900 K": -792}}, "undoped_conductivity_over_relaxation_time_1e18_per_ohm_m_s": {"900 K": 0.0012}, "undoped_conductivity_over_relaxation_time_by_axis_1e18_per_ohm_m_s": {"a": {"900 K": 0.0014}, "c": {"900 K": 0.00092}}, "undoped_carriers_of_each_sign_per_cm3": {"900 K": 7900000000000000.0}, "fermi_level_above_the_conduction_band_bottom_eV": {"300 K": [-0.01, 0.1, 0.37, null], "600 K": [-0.08, 0.07, 0.36, null], "900 K": [-0.18, 0.02, 0.34, null]}, "conductivity_mass_in_electron_masses": {"300 K": [0.17, 0.18, 0.28, null], "600 K": [0.19, 0.2, 0.3, null], "900 K": [0.21, 0.22, 0.32, null]}, "seebeck_mass_in_electron_masses": {"300 K": [0.16, 0.16, 0.18, null], "600 K": [0.16, 0.17, 0.18, null], "900 K": [0.17, 0.17, 0.18, null]}, "highest_power_factor_over_relaxation_time_1e10_W_per_m_K2_s": {"300 K": 1.5, "600 K": 4.1, "900 K": 6.8}, "doping_at_that_power_factor_per_cm3": {"300 K": 5e+18, "600 K": 1e+19, "900 K": 3e+19}, "seebeck_coefficient_at_that_power_factor_microvolt_per_K": {"300 K": -136, "600 K": -142, "900 K": -151}, "gap_of_these_bands_eV": 1.36}, "structure": {"cell": {"a": 4.123, "c": 29.506}, "sites": [["Mg", "4e", 0, 0, 0.1987], ["Hg", "2a", 0, 0, 0], ["Zn", "4e", 0, 0, 0.3985], ["Se", "2c", 0, 0.5, 0.25], ["Se", "4f", 0, 0.5, 0.0562], ["Se", "4f", 0, 0.5, 0.6475]], "relaxed_in": "r²SCAN+rVV10", "starting_structure": "a calculated one, made by putting other elements into a structure from the Materials Project or the Crystallography Open Database and relaxing it with the learned potential PET-OMat"}, "ground_state": {"method": "r²SCAN+rVV10", "program": "dft", "energy_above_hull_meV_per_atom": 29, "magnetic_order": "none"}, "notes_on_the_results": {"notes": ["The bands have a gap of 1.36 eV, against a gap of 1.45 eV without spin–orbit coupling.", "The sums count the calculated bands' states within 1.2 eV of the band edges, with BoltzTraP2's limit on the Fermi function's argument (fd._FD_XMAX) set to 60. For the second set, our script finds the mean squared velocity at each energy in bins of 0.005 meV, on up to eight randomly shifted k-meshes.", "BoltzTraP2 interpolated the bands from 170 k-points that symmetry leaves distinct, and misses further points near the edges by about 1 meV. The crystal's lattice planes lie up to 14.8 Å apart, so each k-point near a band edge was put on a line of 12 across the zone, at right angles to those planes. As a check, the sums were repeated with lines of half as many, and with a Fourier series that is smoother from one line to the next, each time with other random shifts. That changes the given tables of Seebeck coefficients and conductivities by 1% or less, with a coefficient's size taken as at least 86 μV/K and at most 500.", "The undoped values hang on the gap, and the coefficient above all on the assumption that electrons and holes have the same relaxation time. At 900 K they hold only for a perfect crystal, since a real one's defects can outnumber so few carriers. At 300 and 600 K so few carriers cross the gap that they aren't given.", "A null Seebeck coefficient at one doping is where the Fermi level would lie over 0.5 eV beyond the gap, which wasn't calculated."]}, "run_times": {"this_property": ["r²SCAN single point, 2 runs (10 atoms): 16 s (49 k-points) and 40 s (243 k-points) on 4 vCPUs (AMD EPYC).", "r²SCAN single point with band energies, 4 runs (10 atoms, 49 k-points): from 19 s (bands at 6 k-points) to 31 s (bands at 33 k-points) on 4 vCPUs (AMD EPYC), summing to 92 s.", "r²SCAN+SOC single point with band energies, 3 runs (10 atoms, 49 k-points): from 15 s (bands at 7 k-points) to 43 s (bands at 67 k-points) on 16 vCPUs (AMD EPYC), summing to 80 s.", "r²SCAN+SOC single point with band energies (10 atoms, 49 k-points, bands at 96 k-points): 6.4 min on 4 vCPUs (Intel Xeon).", "BoltzTraP2, band interpolation and Boltzmann transport, 3 runs (10 atoms, 12 bands): from 9 s (100 irreducible k-points) to 10 s (170 irreducible k-points) on 4 vCPUs (AMD EPYC), summing to 28 s.", "Together these used 59 vCPU-minutes."]}}